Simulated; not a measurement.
{"property": "energy of a planar fault in a random alloy", "host": "ZnSe", "host_structure": "zinc-blende", "alloy": "ZnSe(1−x)S(x) at x = 0.25", "fault": "intrinsic stacking fault on (1 1 1)", "series": ["The intrinsic stacking fault on (1 1 1) in zinc-blende ZnSe(1−x)S(x)"], "definition": "The energy is the excess over the same cell before it slips, for each unit of area. It's the mean over six planes, each slipped in turn in its three directions, with no atoms changing places, and so with no segregation. The alloy is taken as random, in the host's structure, and needn't be stable so.", "method": "r²SCAN, with plane waves and PAW, in a leaning periodic cell of 144 atoms with no vacuum, and one fault in its 19 Å. The cell is a special quasirandom one of our own making, with as many guests in each plane, annealed so that their pairs, and the changes in those on slipping, are near a random alloy's. Its volume and atoms were relaxed. After each slip the atoms and the cell's height relaxed again. The plane waves faded out smoothly about a cutoff of 450 eV, with Gaussian smearing of 0.02 eV, and energies are taken to zero width. It was relaxed on 2×2×1 k-points, and its energy is on 3×3×1. The DFT code's search for lower electronic states ran on each final structure, and included magnetic ones. HSE06 and PBEsol repeated every slip as single points on r²SCAN's structures, at 300 and 300 eV. The structures were scaled by 0.994 for PBEsol, which brings the pure host to that functional's own volume. HSE06 took the coarser mesh, and its energies add r²SCAN's change from that to the finer one. There is no spin–orbit coupling, and no vibration or temperature. r²SCAN took 3 such cells, from different seeds, and the energy is their mean. The other methods took the first alone, and add r²SCAN's change from that to the mean. The details below are the first's.", "known_errors": "The changes from the pure host missed their check against six measured alloys, of Cu, Ag, Ni and Ge. All fell, as measured, but five fell too far, and the median error was 91% (19 mJ/m²). In Cu that can take the energy below zero, where the measured ones stay positive. The one semiconductor was GeSi, whose measured change is within its own error. Real alloys needn't be random. Denser k-meshes moved three metallic alloys' energies by about 2 mJ/m² or less, which is up to a third of a small one. Six pure metals in this short cell were within 3 mJ/m² of their own records, which is 16% for Ag. Dilute cells from different seeds can be alike, and then understate the error.", "fault_energy_mJ_per_m2": {"r2SCAN": 16.8, "HSE06": 11.0, "PBEsol": 17.0}, "agreement": "The methods agree on the sign. They span 6, or 40% of their mean size.", "by_cell_r2SCAN_mJ_per_m2": [16.7, 17.0, 16.8], "by_slip_mJ_per_m2": {"r2SCAN": [14.2, 16.4, 16.3, 17.3, 16.1, 18.4, 17.3, 17.4, 16.0, 16.5, 15.0, 18.6, 16.3, 16.7, 17.6, 16.0, 17.4, 16.8], "HSE06": [8.5, 10.6, 10.4, 11.4, 10.3, 12.5, 11.5, 11.5, 10.1, 10.7, 9.2, 12.7, 10.5, 10.8, 11.8, 10.1, 11.5, 11.0], "PBEsol": [14.4, 16.7, 16.4, 17.5, 16.3, 18.6, 17.4, 17.5, 16.1, 16.7, 15.1, 18.9, 16.4, 16.9, 17.8, 16.1, 17.6, 17.0]}, "standard_deviation_of_single_slips_r2SCAN_mJ_per_m2": 1.1, "at_the_fault_r2SCAN": {"on_the_coarser_mesh_mJ_per_m2": 16.7, "expansion_along_the_normal_ang": 0.021, "bonds_across_a_plane": {"Se–Zn": {"count": 27.0, "mean_ang": 2.45}, "S–Zn": {"count": 9.0, "mean_ang": 2.355}}}, "before_the_slip_r2SCAN": {"a_ang": 5.596, "a_over_the_host's": 0.9876, "bonds_in_the_cell": {"Se–Zn": {"count": 216.0, "mean_ang": 2.448}, "S–Zn": {"count": 72.0, "mean_ang": 2.354}}, "mean_bader_charges_e": {"Zn": 0.87, "Se": -0.84, "S": -0.96}, "cell_ang": [[11.872, -6.854, 0.0], [0.0, 13.708, 0.0], [0.0, 0.0, 19.386]], "atoms_ang": ["Zn 1.895 1.096 0.376", "Zn 3.953 4.570 0.417", "Zn 5.939 1.149 0.484", "Zn 7.917 4.674 0.392", "Zn 9.876 1.162 0.388", "Zn -0.018 11.520 0.389", "Zn 1.978 7.997 0.390", "Zn 3.973 -2.302 0.381", "Zn 6.024 7.951 0.375", "Zn 7.994 -2.336 0.458", "Zn 9.897 -5.720 0.429", "Zn -0.082 4.510 0.369", "Se 1.967 1.146 2.825", "Se 3.984 4.555 2.858", "S 5.954 1.126 2.830", "Se 7.921 4.604 2.846", "Se 9.847 1.132 2.827", "Se -0.032 11.475 2.837", "Se 1.969 7.995 2.828", "Se 3.999 -2.271 2.817", "Se 5.988 7.988 2.825", "S 7.927 -2.305 2.809", "S 9.891 -5.707 2.811", "Se -0.048 4.524 2.817", "Zn 4.027 2.224 3.612", "Zn 5.948 5.717 3.751", "Zn 7.842 2.282 3.620", "Zn 9.873 5.812 3.711", "Zn -0.033 9.160 3.629", "Zn 1.999 -1.146 3.639", "Zn 3.985 9.136 3.617", "Zn 6.030 -1.118 3.564", "Zn 7.993 -4.534 3.578", "Zn 9.821 -1.182 3.604", "Zn -0.070 2.229 3.670", "Zn 1.951 5.679 3.624", "Se 3.969 2.294 6.062", "S 5.971 5.695 6.103", "Se 7.904 2.345 6.072", "S 9.869 5.752 6.071", "Se -0.023 9.182 6.074", "Se 1.954 -1.119 6.075", "Se 3.978 9.109 6.056", "Se 5.955 -1.134 6.022", "Se 7.946 -4.617 6.031", "Se 9.886 -1.162 6.046", "S -0.030 2.247 6.026", "Se 1.983 5.675 6.061", "Zn -0.082 0.036 6.821", "Zn 1.890 3.343 6.820", "Zn 3.966 0.001 6.892", "Zn 5.921 3.492 6.941", "Zn 7.919 0.034 6.879", "Zn 9.886 3.541 6.898", "Zn 0.002 6.867 6.848", "Zn 2.001 10.284 6.880", "Zn 4.031 6.788 6.837", "Zn 5.968 -3.431 6.855", "Zn 7.911 6.786 6.882", "Zn 9.951 -3.476 6.835", "Se -0.037 -0.014 9.272", "Se 1.991 3.397 9.277", "Se 3.970 0.018 9.343", "S 5.970 3.438 9.296", "Se 7.909 0.062 9.315", "S 9.849 3.476 9.260", "Se -0.012 6.874 9.287", "Se 1.980 10.298 9.321", "Se 4.002 6.823 9.278", "Se 5.942 -3.444 9.304", "S 7.913 6.800 9.243", "Se 9.884 -3.453 9.276", "Zn 1.946 1.122 10.172", "Zn 4.038 4.517 10.065", "Zn 5.933 1.238 10.154", "Zn 7.903 4.578 10.028", "Zn 9.901 1.264 10.065", "Zn -0.091 11.380 10.067", "Zn 2.003 7.986 10.092", "Zn 3.974 -2.276 10.200", "Zn 6.031 7.934 10.069", "Zn 7.919 -2.255 10.098", "Zn 9.801 -5.774 10.057", "Zn 0.004 4.562 10.096", "S 2.000 1.119 12.520", "Se 3.992 4.530 12.515", "S 5.897 1.129 12.511", "Se 7.894 4.554 12.488", "Se 9.880 1.162 12.518", "Se 0.014 11.426 12.518", "Se 1.993 8.026 12.533", "S 3.964 -2.227 12.546", "Se 5.946 7.998 12.521", "Se 7.871 -2.258 12.543", "Se 9.899 -5.723 12.501", "Se 0.015 4.541 12.531", "Zn 3.951 2.204 13.269", "Zn 5.947 5.715 13.418", "Zn 7.817 2.236 13.288", "Zn 9.884 5.697 13.344", "Zn -0.008 9.145 13.402", "Zn 2.026 -1.104 13.279", "Zn 3.976 9.250 13.286", "Zn 5.867 -1.084 13.339", "Zn 7.932 -4.561 13.359", "Zn 9.891 -1.150 13.336", "Zn 0.074 2.216 13.310", "Zn 2.010 5.711 13.310", "Se 3.981 2.275 15.716", "S 5.966 5.720 15.773", "Se 7.898 2.270 15.730", "Se 9.877 5.701 15.787", "S -0.004 9.135 15.746", "Se 1.978 -1.140 15.740", "Se 3.966 9.164 15.729", "S 5.915 -1.128 15.706", "Se 7.907 -4.577 15.799", "Se 9.876 -1.145 15.783", "Se -0.009 2.269 15.768", "Se 2.000 5.735 15.747", "Zn -0.003 -0.007 16.651", "Zn 1.989 3.424 16.545", "Zn 4.019 -0.034 16.542", "Zn 5.940 3.499 16.533", "Zn 7.820 -0.039 16.536", "Zn 9.942 3.370 16.518", "Zn -0.001 6.925 16.528", "Zn 1.915 10.245 16.512", "Zn 4.043 6.839 16.512", "Zn 5.933 -3.326 16.526", "Zn 7.863 6.821 16.639", "Zn 9.891 -3.436 16.668", "S -0.048 0.026 19.002", "Se 1.956 3.411 18.983", "Se 3.952 0.009 18.984", "Se 5.954 3.444 18.986", "Se 7.894 -0.038 18.991", "Se 9.888 3.462 18.963", "Se -0.017 6.836 18.969", "Se 1.948 10.303 18.960", "Se 3.992 6.859 18.960", "Se 5.983 -3.433 18.974", "S 7.962 6.879 18.994", "S 9.880 -3.486 19.025"]}, "run_times": ["r²SCAN relaxation of the perfect crystal, in the DFT code (2 atoms): 9 s on 8 vCPUs (AMD EPYC).", "r²SCAN relaxation and single point of the perfect alloy, in the DFT code, 3 runs (144 atoms): 1,014 to 1,323 s each on 16 vCPUs (Intel Xeon).", "r²SCAN relaxation and single point of the alloy, slipped on one plane, in the DFT code, 54 runs (144 atoms): 541 to 2,250 s each on 16 vCPUs (AMD EPYC, AMD EPYC 9755, Intel Xeon, Intel Xeon 6975P-C).", "HSE06 single points on r²SCAN's structures, in the DFT code (144 atoms): 246 s on one H100.", "PBEsol search for the perfect crystal's volume, in the DFT code (2 atoms): 4 s on 8 vCPUs (AMD EPYC).", "PBEsol single points on r²SCAN's structures, in the DFT code, 19 runs (144 atoms): 173 to 990 s each on 16 vCPUs (AMD EPYC, AMD EPYC 9755, Intel Xeon)."]}